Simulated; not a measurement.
{"formula": "Na2CaF4", "space_group": "I4_1/amd", "property": "band gap", "method": {"name": "HSE06, without phonons or spin–orbit coupling, but for the values that name the coupling", "program": "dft"}, "structure": {"origin_choice": 2, "cell": {"a": 7.134, "c": 7.055}, "sites": [["Na", "8c", 0, 0, 0], ["Ca", "4b", 0, 0.25, 0.375], ["F", "16h", 0, 0.0615, 0.6857]], "relaxed_in": "r²SCAN", "starting_structure": "a calculated one from the Alexandria database"}, "values": {"band_gap_eV": 8.89, "gap_type": "direct", "valence_top_at": "Γ", "conduction_bottom_at": "Γ", "least_direct_gap_eV": 8.89, "band_gap_with_spin_orbit_eV": 8.88}, "ground_state": {"method": "r²SCAN", "program": "dft", "energy_above_hull_meV_per_atom": 49, "band_gap_eV": 7.52, "magnetic_order": "none"}, "notes_on_the_results": {"notes": ["The gap with spin–orbit coupling is HSE06's, less the 0.01 eV that the coupling takes from the gap in r²SCAN on this structure."], "on_the_method": {"known_error": "In our tests on 19 halides to which it gave over 6 eV, HSE06 was 2 eV narrower than the measured gap on average."}}, "run_times": {"this_property": ["HSE06 single point with band energies (14 atoms, 3×3×3 k-mesh, bands at 4 k-points): 12 s on 16 vCPUs (Intel Xeon).", "r²SCAN+SOC single point with band energies (14 atoms, 4×4×4 k-mesh, with a search for the band edges over many further k-points): 10 s on 16 vCPUs (Intel Xeon).", "Together these used 5.9 vCPU-minutes.", "Of these, the runs added for a study of the band edges with spin–orbit coupling (methods run: r²SCAN+SOC) used 2.7 vCPU-minutes.", "A calculation may also rest on runs that weren't added for it."]}}